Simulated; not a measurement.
{"formula": "Ba2SiO4", "space_group": "Pnma", "property": "core-level shift in X-ray photoemission", "of": {"line": "Ba 3d", "reference": "barium, in space group 229"}, "method": {"name": "r²SCAN without spin–orbit coupling, with a core electron taken out of one atom in a supercell of 56 atoms, and the valence electrons relaxed (ΔSCF). Our own script subtracts the reference crystal's result", "program": "VASP 6.6.1, with our DFT code and pydefect 0.10.1 for a charged supercell's images", "known_error": "In our tests on 16 lines of oxides with a gap, 11 shifts were 0.4 to 1.5 eV above the measured ones, by 1.1 on average, and the others, which were Ti's and those of the narrow-gap Bi₂O₂Se, were up to 0.8 below them."}, "notes": ["The hole leaves the supercell charged. The screening part includes a correction of +0.63 eV for its periodic images, with the electrons' permittivity of 3.3 to 3.4 that our DFT code gives in r²SCAN.", "Counted from the valence band's top, as the known error's measurements of such crystals are too, a shift tells as much of that top as of the atom's charge. Counted from the Fermi level, as most spectra are, the line would lie higher by up to that top's real distance from the conduction band. The top is r²SCAN's, whose error differs between kinds of state, so a small shift between two crystals with unlike tops may be the functional's.", "The sites of Ba are numbered as the structure lists them, and a value without a site is the mean over its atoms.", "A positive shift is a higher binding energy than the reference's. The initial-state part is from the level's depth in the ground state, and the screening part is positive where the hole is screened less well than in the reference. Satellites, vibrations and surfaces are left out.", "The level's depth is from the crystal's own cell, and the screening part from two runs of the supercell with the same settings, with the hole and without. There the hole's atom is a species of its own, and the others may have softer PAW files.", "The reference was calculated at its measured structure.", "The remaining notes are on the crystal's structure and ground state.", "The gap in r²SCAN is typically 20 to 30% too narrow, by our tests."], "structure": {"cell": {"a": 7.521, "b": 5.802, "c": 10.257}, "sites": [["Ba", "4c", 0.0086, 0.25, 0.1943], ["Ba", "4c", 0.3389, 0.25, 0.9155], ["Si", "4c", 0.272, 0.25, 0.5794], ["O", "4c", 0.1941, 0.25, 0.4291], ["O", "4c", 0.4885, 0.25, 0.584], ["O", "8d", 0.1929, 0.0189, 0.6498]], "relaxed_in": "r²SCAN", "starting_structure": "a calculated one from the Materials Project"}, "values": {"binding_energy_from_the_valence_band_top_eV": 778.14, "binding_energy_shift_eV": -2.36, "initial_state_part_eV": -4.44, "screening_part_eV": 2.08, "binding_energy_from_the_valence_band_top_by_site_eV": {"Ba1": 777.7, "Ba2": 778.59}, "binding_energy_shift_by_site_eV": {"Ba1": -2.8, "Ba2": -1.91}, "initial_state_part_by_site_eV": {"Ba1": -4.91, "Ba2": -3.97}, "screening_part_by_site_eV": {"Ba1": 2.11, "Ba2": 2.06}, "counted_from": "the valence band's top", "reference_counted_from": "the Fermi level"}, "ground_state": {"method": "r²SCAN", "program": "our DFT code", "energy_above_hull_meV_per_atom": 0, "magnetic_order": "none"}, "run_times": {"this_property": ["Our DFT code, r²SCAN DFPT permittivity and Born charges with their ground state (28 atoms, 24 k-points, 24-point k-mesh for the density and further k-points of its own for the field's response): 16 s on 16 vCPUs (AMD EPYC).", "pydefect, image-charge correction: 2 s on 4 vCPUs (AMD EPYC).", "Its runs, timed or not, include those on its reference."]}}